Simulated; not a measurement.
{"formula": "CuInO2", "space_group": "R-3m", "property": "Bader charges", "method": {"name": "r²SCAN, with Bader's analysis of the density", "program": "our DFT code", "known_error": "In our tests on over 100 crystals, our DFT code's and VASP's mean charges of an element differed by 0.01 e in the median, and by about 0.3 e at most, in perchlorates, where our DFT code's match a calculation with all the electrons."}, "notes": ["A Bader charge is not an oxidation state: in a salt it's usually smaller, and in an alloy it also counts how the atoms share the space.", "Our own script averages the atoms' charges, and gives any maximum of the density on a bond between two like atoms of a non-metal or metalloid to those atoms.", "The remaining notes are on the crystal's structure and ground state.", "r²SCAN binds monovalent Cu in oxides too weakly against divalent Cu and the metal, by about 0.1 eV for each Cu atom in our test against measurement. So it makes Cu₂O unstable against CuO and Cu, though the real one is stable.", "r²SCAN puts Cu's and Ag's filled d levels too high, so such a compound's gap is typically 0.8 to 1.5 eV too narrow, and can close."], "values": {"mean_charges_e": {"Cu": 0.57, "In": 1.96, "O": -1.27}, "mean_basin_volumes_Å3": {"Cu": 17.3, "In": 11.8, "O": 12.8}}, "structure": {"cell": {"a": 3.307, "c": 17.317}, "sites": [["Cu", "3a", 0, 0, 0], ["In", "3b", 0, 0, 0.5], ["O", "6c", 0, 0, 0.1056]], "relaxed_in": "r²SCAN", "starting_structure": "a measured one from the Crystallography Open Database"}, "ground_state": {"method": "r²SCAN", "program": "our DFT code", "energy_above_hull_meV_per_atom": 21, "magnetic_order": "none"}, "run_times": {"this_property": ["Our DFT code, r²SCAN single point with Bader charges (4 atoms, 864 k-points): 4 s on 4 vCPUs (AMD EPYC)."]}}